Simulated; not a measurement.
{"formula": "Nb2Ir2GeSi", "space_group": "Pm", "property": "orbital make-up of the electronic states", "method": {"name": "r²SCAN, with Löwdin's projections of the states", "program": "our DFT code", "known_error": "In our tests on 61 crystals, our DFT code and VASP agreed within 0.05 eV on a centre and 1 point on a share nine times in ten, but another choice of orbitals often changes a share by 10 to 60% of itself, and typically moves a centre by 0.1 eV, or by 0.3 for an early metal's d and 0.7 for a metal's p."}, "notes": ["Our DFT code projects the states on free atoms' orbitals, made orthogonal by Löwdin's method, and our own script averages over energy, so counts and shares are approximate.", "A shell's centre is the mean energy of the middle 80% of its filled states, over all its element's atoms, and its marks are the means around their 10% and 90% points. Its count includes its share of the bonds, so a formally empty shell has one too.", "Energies are from the valence-band top, and states are counted down to −12 eV, or −17 for Nb 4d, Ge 4s, Ge 4p and Si 3p. A shell may have gaps between its marks, so its centre is a mean and needn't be a level. Weight in a distant band can pull a mark far out, and the centre too.", "The shares of the highest filled and the lowest empty state are means over any states that are degenerate with them. Those within 0.3 eV can differ, since a flatter band nearby can outweigh that state.", "The rest of the states lies in shells that aren't named, such as most elements' outer s, or in no orbital, as between the atoms. Most metals' empty p shells aren't projected on, so their neighbours' counts and shares take in part of that weight.", "These states are calculated without spin–orbit coupling, which would split Ir 5d.", "The remaining notes are on the crystal's structure and ground state.", "In an intermetallic compound, boride, carbide or silicide of a transition metal, the gap in r²SCAN can be too wide as well as too narrow."], "values": {"filled_shells": {"Nb 4d": {"electrons_per_atom": 4.1, "centre_eV": -2.37, "lower_mark_eV": -5.6, "upper_mark_eV": -0.5}, "Ir 5d": {"electrons_per_atom": 7.9, "centre_eV": -3.29, "lower_mark_eV": -5.0, "upper_mark_eV": -1.6}, "Ge 4s": {"electrons_per_atom": 1.4, "centre_eV": -8.88, "lower_mark_eV": -10.0, "upper_mark_eV": -3.5}, "Ge 4p": {"electrons_per_atom": 3.0, "centre_eV": -3.07, "lower_mark_eV": -5.4, "upper_mark_eV": -0.5}, "Si 3p": {"electrons_per_atom": 3.0, "centre_eV": -3.08, "lower_mark_eV": -5.4, "upper_mark_eV": -0.5}}, "shares_within_0.3_eV_of_the_valence_band_top_percent": {"Nb 4d": 36, "Ir 5d": 30, "Si 3p": 14, "Ge 4p": 13, "the rest": 7}, "shares_within_0.3_eV_of_the_conduction_band_bottom_percent": {"Nb 4d": 90, "Si 3p": 2, "Ge 4p": 2, "Ir 5d": 2, "the rest": 3}, "shares_of_the_highest_filled_state_percent": {"Ir 5d": 39, "Nb 4d": 38, "Si 3p": 12, "Ge 4p": 3, "the rest": 8}, "shares_of_the_lowest_empty_state_percent": {"Nb 4d": 98, "the rest": 2}}, "structure": {"cell": {"a": 10.31, "b": 4.208, "c": 10.312, "beta": 109.46}, "sites": [["Nb", "1a", 0, 0, 0], ["Nb", "1a", 0.2485, 0, 0.7506], ["Nb", "1a", 0.4975, 0, 0.497], ["Nb", "1a", 0.7507, 0, 0.2496], ["Nb", "1b", 0.1243, 0.5, 0.3738], ["Nb", "1b", 0.3743, 0.5, 0.1236], ["Nb", "1b", 0.6254, 0.5, 0.8754], ["Nb", "1b", 0.8725, 0.5, 0.6242], ["Ir", "1a", 0.0011, 0, 0.2474], ["Ir", "1a", 0.2468, 0, 0.9997], ["Ir", "1a", 0.4993, 0, 0.7495], ["Ir", "1a", 0.7447, 0, 0.4958], ["Ir", "1b", 0.1228, 0.5, 0.6282], ["Ir", "1b", 0.3731, 0.5, 0.3694], ["Ir", "1b", 0.6287, 0.5, 0.1276], ["Ir", "1b", 0.8771, 0.5, 0.8773], ["Ge", "1a", 0.5, 0, 0.0001], ["Ge", "1a", 0.7491, 0, 0.7492], ["Ge", "1a", 0.9986, 0, 0.4994], ["Ge", "1b", 0.3734, 0.5, 0.6237], ["Si", "1a", 0.2491, 0, 0.2482], ["Si", "1b", 0.1237, 0.5, 0.875], ["Si", "1b", 0.6237, 0.5, 0.3731], ["Si", "1b", 0.8757, 0.5, 0.1248]], "relaxed_in": "r²SCAN", "starting_structure": "a calculated one from the Open Quantum Materials Database"}, "ground_state": {"method": "r²SCAN", "program": "our DFT code", "energy_above_hull_meV_per_atom": 45, "magnetic_order": "none"}, "run_times": {"this_property": ["Our DFT code, r²SCAN single point with density of states (24 atoms, 63 k-points, 468-point k-mesh for the density of states): 5.8 min on 16 vCPUs (Intel Xeon)."]}}